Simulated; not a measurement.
{"material": "amorphous Si₈₂Al₉Sr₉ oxide", "family": "silicate glasses and oxynitrides", "design": {"base": "Si", "second": "Sr", "second_percent": 9, "third": "Al", "third_percent": 9, "fourth": null, "fourth_percent": 0, "nitrogen": 0}, "nominal_atomic_percent": {"Al": 3.14, "O": 65.1, "Si": 28.62, "Sr": 3.14}, "method": "One cell of this glass, which learned potentials quenched from the melt and DFT then relaxed. One cell's values scatter about the glass's. Springs kept the hot anions from pairing. So fast a quench leaves more disorder than a real glass has, and the composition may really crystallise or unmix. VASP then calculated the cells in r²SCAN+rVV10 at one k-point, without spin. A cell counts as relaxed if no force is over 0.15 eV/Å. A learned potential proposes how the ions follow a strain or a field, and directions in which it slides are pinned. That can leave one cell's modulus a fifth too high. The moduli are Voigt's averages, an upper bound. Neighbours are counted within 1.32 times the cation's usual distance to its three nearest anions, and their means are over the cations. The mean bond length averages each kind of bond's median. The formation energy is from the elements' crystals and molecules, whose runs had their own cutoff and k-meshes, with no correction. The electrons' responses are plain r²SCAN's. The spectrum is of independent electrons on a finer mesh, with the empty bands raised by HSE06's shift. Tauc's line is fitted where α is 30,000 to 200,000 per cm, and no gap is given where it ends well below the cells' lowest transitions. The index is at 633 nm, from ε∞ in a finite field, with that spectrum's dispersion.", "check_against_measurements": {"summary": "Against measurements on dense films and bulk glasses of oxides and oxynitrides, this method's mean error, and its root-mean-square error in a change, were: density 1% low and 5% (45 cases); Young's modulus 18% low and 21% (29 cases); index 1% high and 3% (34 cases); dielectric constant κ 3% low and 37% (76 cases); Tauc gap 13% low and 23% (31 cases, and 1 with no value). Over amorphous materials of all sorts, they were 1% high and 2% for 50 bond lengths, and 1% high and 13% for 53 coordination numbers. No formation energy or thermal conductivity was compared.", "properties": {"density": {"bar": "met", "least_change_taken_as_resolved": "12%"}, "Young's modulus": {"bar": "missed, with an error in a change of 21% (23% among films), against a bar of 11% and 64% for predicting no change", "least_change_taken_as_resolved": "26%"}, "refractive index": {"bar": "missed, with an error in a change of 4.1% among films, against a bar of 3.5% and 19% for predicting no change", "least_change_taken_as_resolved": "7%"}, "dielectric constant κ": {"bar": "missed, with an error in a change of 37% (45% among films), against a bar of 15% and 90% for predicting no change", "least_change_taken_as_resolved": "57%"}, "Tauc gap": {"bar": "missed, with an error in a change of 23%, against a bar of 9% and 39% for predicting no change", "least_change_taken_as_resolved": "26%"}, "mean bond length": {"bar": "missed, with an error in a change of 2.7% among films, against a bar of 2% and 22% for predicting no change", "least_change_taken_as_resolved": "4%"}, "mean coordination number": {"bar": "missed, with an error in a change of 13% (15% among films), against a bar of 10% and 69% for predicting no change", "least_change_taken_as_resolved": "17%"}}}, "atoms_in_the_cell": {"Al": 2, "O": 64, "Si": 29, "Sr": 3}, "density_g_per_cm3": 2.494, "youngs_modulus_gpa": 70.273, "mean_coordination": 4.147, "mean_bond_length_angstrom": 1.734, "formation_energy_ev_per_atom": -3.036, "static_dielectric_constant": 5.078, "refractive_index": 1.502, "tauc_gap_ev": 7.304, "bulk_modulus_gpa": 48.731, "shear_modulus_gpa": 27.894, "electronic_dielectric_constant": 2.23, "hse06_gap_between_levels_at_gamma_ev": 5.97, "failures": [], "structure_from_the_learned_potential": {"cubic_cell_side_angstrom": 11.308, "positions_angstrom": {"Al": [[2.811, 0.498, 0.486], [10.508, 5.759, 9.924]], "O": [[8.713, 10.945, 4.695], [1.885, 10.624, 10.44], [7.248, 5.982, 6.658], [7.148, 8.759, 9.522], [2.132, 9.948, 5.751], [0.108, 7.185, 9.346], [7.171, 5.383, 0.744], [2.799, 6.123, 0.369], [10.748, 2.29, 1.646], [6.148, 1.027, 2.516], [9.859, 5.523, 2.525], [8.985, 2.592, 10.851], [10.93, 0.546, 3.605], [4.218, 8.314, 4.82], [2.574, 1.663, 10.295], [8.429, 7.673, 2.408], [4.414, 10.897, 3.991], [6.466, 9.636, 4.975], [7.363, 5.375, 3.306], [0.417, 0.322, 6.514], [7.418, 10.958, 7.077], [2.773, 1.159, 5.584], [3.277, 6.156, 5.769], [6.363, 0.96, 5.076], [6.19, 6.392, 9.837], [8.276, 3.3, 1.969], [5.416, 8.989, 2.574], [11.195, 5.254, 0.144], [1.449, 2.34, 3.512], [4.535, 8.093, 8.91], [8.378, 11.013, 9.629], [6.554, 1.762, 11.284], [0.469, 8.52, 7.098], [4.175, 2.236, 3.727], [10.915, 9.479, 4.799], [9.564, 4.624, 6.523], [8.525, 0.807, 1.404], [5.673, 3.712, 2.121], [3.399, 6.592, 3.063], [5.258, 8.313, 0.09], [7.307, 1.794, 8.744], [8.811, 5.991, 10.066], [11.08, 4.522, 8.815], [9.758, 9.111, 8.824], [3.905, 1.801, 1.16], [1.566, 7.744, 4.675], [0.361, 1.136, 9.001], [2.576, 0.14, 7.987], [9.464, 1.089, 7.55], [2.734, 3.746, 5.358], [8.986, 9.052, 0.097], [3.129, 4.15, 2.095], [6.974, 4.007, 9.859], [9.086, 6.647, 4.827], [9.648, 7.013, 7.335], [6.51, 10.506, 0.719], [9.81, 9.835, 2.464], [3.834, 10.361, 0.842], [10.822, 7.624, 1.296], [1.45, 0.557, 1.595], [0.089, 2.796, 6.93], [0.852, 5.226, 6.485], [1.106, 5.748, 2.394], [3.068, 4.68, 7.911]], "Si": [[2.438, 4.906, 6.469], [9.216, 2.269, 1.144], [11.066, 6.014, 1.568], [10.073, 10.524, 3.896], [8.682, 6.333, 3.311], [5.123, 9.417, 4.091], [1.832, 0.533, 9.404], [6.929, 0.687, 1.134], [0.504, 1.389, 2.537], [7.367, 5.463, 10.452], [8.14, 0.51, 8.245], [5.778, 7.98, 9.891], [7.118, 4.421, 2.027], [5.297, 0.926, 3.862], [10.988, 4.342, 7.205], [4.242, 3.004, 2.087], [11.024, 1.355, 7.534], [2.634, 2.382, 4.574], [8.576, 9.42, 9.887], [0.888, 8.908, 5.579], [8.771, 6.061, 6.338], [10.657, 7.956, 8.133], [5.208, 9.594, 1.081], [9.498, 8.554, 1.548], [3.082, 7.196, 4.524], [7.477, 2.518, 10.174], [2.013, 0.059, 6.479], [2.65, 5.713, 1.899], [7.295, 10.949, 5.466]], "Sr": [[5.161, 6.141, 7.489], [2.029, 4.083, 10.136], [2.552, 8.306, 10.444]]}}, "structure_relaxed_by_dft": {"cubic_cell_side_angstrom": 11.279, "positions_angstrom": {"Al": [[2.795, 0.478, 0.488], [10.483, 5.732, 9.903]], "O": [[8.692, 10.924, 4.687], [1.863, 10.591, 10.417], [7.22, 5.993, 6.653], [7.134, 8.746, 9.487], [2.146, 9.91, 5.729], [0.118, 7.156, 9.334], [7.145, 5.388, 0.746], [2.798, 6.113, 0.364], [10.728, 2.303, 1.644], [6.152, 1.03, 2.52], [9.828, 5.509, 2.53], [8.967, 2.594, 10.804], [10.901, 0.559, 3.612], [4.204, 8.291, 4.81], [2.578, 1.656, 10.276], [8.4, 7.66, 2.397], [4.399, 10.867, 3.962], [6.453, 9.608, 4.957], [7.336, 5.366, 3.309], [0.427, 0.312, 6.488], [7.399, 10.91, 7.069], [2.79, 1.156, 5.575], [3.264, 6.147, 5.778], [6.339, 0.961, 5.081], [6.167, 6.382, 9.803], [8.251, 3.295, 1.953], [5.406, 8.944, 2.561], [11.159, 5.219, 0.153], [1.449, 2.345, 3.512], [4.513, 8.076, 8.859], [8.365, 11.003, 9.612], [6.533, 1.76, 11.25], [0.492, 8.492, 7.09], [4.168, 2.237, 3.721], [10.885, 9.452, 4.8], [9.521, 4.613, 6.494], [8.516, 0.804, 1.384], [5.652, 3.703, 2.114], [3.411, 6.542, 3.067], [5.244, 8.286, 0.073], [7.276, 1.801, 8.703], [8.791, 5.988, 10.044], [11.032, 4.5, 8.786], [9.75, 9.099, 8.805], [3.904, 1.76, 1.167], [1.556, 7.712, 4.647], [0.366, 1.141, 8.968], [2.584, 0.131, 7.971], [9.439, 1.095, 7.525], [2.735, 3.746, 5.356], [8.96, 9.032, 0.097], [3.105, 4.116, 2.059], [6.939, 4.007, 9.833], [9.061, 6.658, 4.821], [9.632, 6.996, 7.326], [6.489, 10.477, 0.713], [9.797, 9.817, 2.461], [3.81, 10.313, 0.843], [10.798, 7.6, 1.293], [1.442, 0.551, 1.6], [0.093, 2.792, 6.883], [0.832, 5.229, 6.457], [1.109, 5.73, 2.398], [3.025, 4.667, 7.916]], "Si": [[2.416, 4.901, 6.462], [9.199, 2.271, 1.131], [11.037, 5.991, 1.573], [10.052, 10.503, 3.896], [8.652, 6.328, 3.31], [5.11, 9.386, 4.074], [1.831, 0.531, 9.381], [6.916, 0.684, 1.129], [0.502, 1.394, 2.54], [7.343, 5.461, 10.426], [8.116, 0.516, 8.22], [5.758, 7.97, 9.843], [7.094, 4.417, 2.026], [5.287, 0.927, 3.855], [10.947, 4.33, 7.173], [4.23, 2.981, 2.073], [11.001, 1.353, 7.497], [2.634, 2.382, 4.572], [8.56, 9.408, 9.861], [0.894, 8.876, 5.563], [8.744, 6.061, 6.324], [10.644, 7.935, 8.119], [5.192, 9.557, 1.073], [9.478, 8.539, 1.544], [3.076, 7.167, 4.517], [7.452, 2.517, 10.138], [2.025, 0.049, 6.461], [2.65, 5.688, 1.894], [7.275, 10.919, 5.457]], "Sr": [[5.135, 6.085, 7.493], [2.034, 4.068, 10.126], [2.535, 8.278, 10.404]]}}, "run_times": ["melt and quench on the learned potential PET-MAD-S 1.6 (with VASP's single points, to correct its pressure), 6 runs (98 to 103 atoms): 4,877 to 6,421 s each on 4 vCPUs (AMD EPYC).", "r²SCAN+rVV10 relaxation in VASP, 6 runs (98 to 103 atoms): 148 to 452 s each on 16 vCPUs (AMD EPYC, Intel Xeon).", "r²SCAN response to a field in VASP, 4 runs (98 to 103 atoms): 1,040 to 1,804 s each on 16 vCPUs (AMD EPYC).", "r²SCAN+rVV10 force constants in VASP, 4 runs (98 to 103 atoms): 420 to 1,014 s each on 16 vCPUs (AMD EPYC, Intel Xeon).", "r²SCAN+rVV10 elastic constants in VASP, 6 runs (98 to 103 atoms): 648 to 1,150 s each on 16 vCPUs (AMD EPYC, Intel Xeon).", "HSE06 levels in VASP, 4 runs (98 to 103 atoms): 115 to 216 s each on 16 vCPUs (AMD EPYC, Intel Xeon).", "r²SCAN optical spectrum in VASP, 4 runs (98 to 103 atoms): 339 to 743 s each on 16 vCPUs (AMD EPYC, Intel Xeon).", "r²SCAN response to a field in VASP (again, by damped steps, as the Born charges had missed their sum rule) (103 atoms): 2,386 s on 16 vCPUs (AMD EPYC)."]}